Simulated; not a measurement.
{"formula": "He2CaZrF6", "space_group": "Fm-3m", "property": "band gap", "method": {"name": "HSE06, without phonons or spin–orbit coupling, but for the values that name the coupling", "program": "dft"}, "values": {"band_gap_eV": 9.25, "gap_type": "direct", "valence_top_at": "Γ", "conduction_bottom_at": "Γ", "least_direct_gap_eV": 9.25, "band_gap_with_spin_orbit_eV": 9.21}, "structure": {"cell": {"a": 8.54}, "sites": [["He", "8c", 0.25, 0.25, 0.25], ["Ca", "4a", 0, 0, 0], ["Zr", "4b", 0.5, 0.5, 0.5], ["F", "24e", 0.264, 0, 0]], "relaxed_in": "r²SCAN", "starting_structure": "a calculated one from the Open Quantum Materials Database"}, "ground_state": {"method": "r²SCAN", "program": "dft", "energy_above_hull_meV_per_atom": 29, "band_gap_eV": 7.69, "magnetic_order": "none"}, "notes_on_the_results": {"notes": ["The gap with spin–orbit coupling is HSE06's, less the 0.04 eV that the coupling takes from the gap in r²SCAN on this structure."], "on_the_method": {"known_error": "In our tests on 19 halides to which it gave over 6 eV, HSE06 was 2 eV narrower than the measured gap on average."}}, "run_times": {"this_property": ["HSE06 single point with band energies (10 atoms, 3×3×3 k-mesh, bands at 3 k-points): 17 s on 16 vCPUs (Intel Xeon).", "r²SCAN+SOC single point with band energies (10 atoms, 4×4×4 k-mesh, with a search for the band edges over many further k-points): 7 s on 16 vCPUs (Intel Xeon).", "Together these used 6.4 vCPU-minutes.", "Of these, the runs added for a study of the band edges with spin–orbit coupling (methods run: r²SCAN+SOC) used 1.9 vCPU-minutes.", "A calculation may also rest on runs that weren't added for it."]}}